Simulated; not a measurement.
{"formula": "Sr2MgRhO6", "space_group": "I4/m", "property": "band gap and magnetic moments under pressure", "method": {"name": "r²SCAN, from cells of slightly less and more volume with the shape and atoms relaxed, at 0 K", "program": "dft", "known_error": "In our tests of r²SCAN on nine mostly stiff crystals without moments, the gap's dE/d ln V was on average 1.0 eV from the measured one and its dE/dP 7 meV per GPa, though a soft crystal's error per GPa can be many times that, and those tests say nothing of a magnet's slopes."}, "notes": ["The remaining notes are on the crystal's structure and ground state.", "r²SCAN can choose the wrong magnetic order, or give one to a crystal that really has none."], "caution": "Some of these results are doubtful; see the notes after them.", "structure": {"cell": {"a": 5.534, "c": 7.922}, "sites": [["Sr", "4d", 0, 0.5, 0.25], ["Mg", "2a", 0, 0, 0], ["Rh", "2b", 0, 0, 0.5], ["O", "4e", 0, 0, 0.2576], ["O", "8h", 0.2241, 0.2914, 0]], "relaxed_in": "r²SCAN", "starting_structure": "a calculated one from the Alexandria database"}, "values": {"gap_slope_with_pressure_meV_per_GPa": 0.9, "gap_slope_with_log_volume_eV": -0.12, "least_direct_gap_slope_with_log_volume_eV": -0.12, "log_moment_slope_with_log_volume": 0.21, "hydrostatic_bulk_modulus_GPa": 139}, "ground_state": {"method": "r²SCAN", "program": "dft", "energy_above_hull_meV_per_atom": 0, "band_gap_eV": 0.29, "magnetic_order": "antiferromagnetic"}, "notes_on_the_results": {"notes": ["With 1% less and more volume (steps of 0.01 in ln V), and the shape and atoms relaxed, in the same magnetic order, the pressure changes by +1.42 and −1.36 GPa, which is a bulk modulus of 139 GPa. Each 1% of volume changes a by 0.34% and c by 0.32%.", "The r²SCAN gap changes by 0 meV when squeezed and by −2 meV when stretched, so dE/d ln V is −0.12 eV and dE/dP is 0.9 meV per GPa. The two sides differ, so that slope is rough.", "The gap stays direct, so the least direct gap has nearly the same slope.", "The integral of the spin density's size, which is 0.28 μB per atom, changes by −0.21% when squeezed and by +0.21% when stretched, so d ln m/d ln V is 0.21.", "Its elastic constants didn't settle whether the structure is mechanically stable, and these results are for it with its symmetry kept.", "A slope of under 1 eV in the volume is within the method's error, so even its sign is unsure.", "The remaining notes are on the crystal's structure and ground state.", "Without a U, the gap in r²SCAN of a compound with moments on an open d shell can be several times too narrow.", "The ground state leaves out spin–orbit coupling, which is strong on Rh, and can change or remove the moments, and with them the order and any gap."]}, "run_times": {"this_property": ["r²SCAN relaxation in a fixed cell, 5 runs (20 atoms, 150 k-points, spin-polarised): from 13 s (3 steps) to 18 s (4 steps) on 16 vCPUs (AMD EPYC), summing to 77 s.", "r²SCAN single point with band energies, 2 runs (20 atoms, 150 k-points, bands at 99 k-points, spin-polarised): 20 to 22 s each on 16 vCPUs (AMD EPYC).", "Together these used 32 vCPU-minutes."]}}